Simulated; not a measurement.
{"formula": "Ca4GeSe5", "space_group": "I4", "property": "band gap under pressure", "method": {"name": "r²SCAN+rVV10, from cells of slightly less and more volume with the shape and atoms relaxed, at 0 K", "program": "dft", "known_error": "In our tests of r²SCAN on nine mostly stiff crystals without moments, the gap's dE/d ln V was on average 1.0 eV from the measured one and its dE/dP 7 meV per GPa, though a soft crystal's error per GPa can be many times that."}, "notes": ["The remaining notes are on the crystal's structure and ground state.", "The gap in r²SCAN+rVV10 is typically 20 to 30% too narrow, by our tests."], "structure": {"cell": {"a": 9.286, "c": 5.893}, "sites": [["Ca", "8c", 0.1008, 0.3004, 0], ["Ge", "2a", 0, 0, 0.4677], ["Se", "2a", 0, 0, 0.035], ["Se", "8c", 0.0987, 0.2963, 0.4988]], "relaxed_in": "r²SCAN+rVV10", "starting_structure": "a calculated one from the Alexandria database"}, "values": {"gap_slope_with_pressure_meV_per_GPa": -81.2, "gap_slope_with_log_volume_eV": 4.16, "least_direct_gap_slope_with_log_volume_eV": 4.09, "hydrostatic_bulk_modulus_GPa": 51.3}, "ground_state": {"method": "r²SCAN+rVV10", "program": "dft", "energy_above_hull_meV_per_atom": 36, "band_gap_eV": 2.38, "magnetic_order": "none"}, "notes_on_the_results": {"notes": ["With 2% less and more volume (steps of 0.02 in ln V), and the shape and atoms relaxed, the pressure changes by +1.07 and −0.98 GPa, which is a bulk modulus of 51.3 GPa. Each 1% of volume changes a by 0.32% and c by 0.36%.", "The r²SCAN+rVV10 gap changes by −86 meV when squeezed and by +80 meV when stretched, so dE/d ln V is 4.16 eV and dE/dP is −81.2 meV per GPa.", "The least direct gap changes by −82 meV when squeezed and by +82 meV when stretched, so its dE/d ln V is 4.09 eV and its dE/dP is −79.8 meV per GPa."]}, "run_times": {"this_property": ["r²SCAN+rVV10 relaxation in a fixed cell, 5 runs (10 atoms, 160 k-points): from 9 s (1 step) to 16 s (4 steps) on 16 vCPUs (AMD EPYC), summing to 66 s.", "r²SCAN+rVV10 single point with band energies, 3 runs (10 atoms): from 18 s to 19 s (both of those: 45 k-points, bands at 26 k-points) on 4 vCPUs (AMD EPYC), summing to 55 s.", "Together these used 21 vCPU-minutes."]}}